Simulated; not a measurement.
{"formula": "C14H17N3O4S", "space_group": "P-1", "property": "electric field gradients and quadrupole couplings", "method": {"name": "r²SCAN+rVV10", "program": "dft", "known_error": "In our tests on 74 crystals, 83 quadrupole couplings of various elements lay typically 10% from the measured ones, and within 25% four times in five, though small ones can be far off."}, "notes": ["The gradients are for atoms at rest. Vzz is the tensor's principal value of largest size. A coupling is the size of eQVzz/h, for the isotope's tabulated quadrupole moment Q (Stone, IAEA, INDC(NDS)-0833, 2021). A site's number counts its element's sites in the structure's order.", "Our tests had no ²H, and no ¹⁴N in a molecule. Where water or a CH₃, NH₃ or NH₄ group turns, a measured coupling is an average, and can be far smaller.", "The remaining notes are on the crystal's structure and ground state.", "In a crystal of molecules, the gap in r²SCAN+rVV10 was typically 35 to 45% narrower than by G₀W₀ in our tests."], "caution": "Some of these results are doubtful; see the notes after them.", "structure": {"cell": {"a": 8.203, "b": 8.661, "c": 11.997, "alpha": 100.14, "beta": 106.6, "gamma": 112.6}, "sites": [["C", "2i", 0.0737, 0.2118, 0.1322], ["C", "2i", 0.0871, 0.9502, 0.391], ["C", "2i", 0.0835, 0.1353, 0.2244], ["C", "2i", 0.082, 0.3707, 0.9489], ["C", "2i", 0.0818, 0.7732, 0.066], ["C", "2i", 0.0933, 0.4468, 0.8497], ["C", "2i", 0.0821, 0.0087, 0.7885], ["C", "2i", 0.0934, 0.8516, 0.9731], ["C", "2i", 0.241, 0.4507, 0.0671], ["C", "2i", 0.239, 0.5519, 0.4086], ["C", "2i", 0.2548, 0.0729, 0.8912], ["C", "2i", 0.2592, 0.9969, 0.9825], ["C", "2i", 0.2802, 0.5463, 0.8398], ["C", "2i", 0.3881, 0.9425, 0.6521], ["H", "2i", 0.0437, 0.5124, 0.6457], ["H", "2i", 0.0519, 0.8555, 0.4398], ["H", "2i", 0.1445, 0.0843, 0.4528], ["H", "2i", 0.1925, 0.9411, 0.3549], ["H", "2i", 0.2181, 0.1866, 0.3014], ["H", "2i", 0.2057, 0.8306, 0.1518], ["H", "2i", 0.2915, 0.4646, 0.7645], ["H", "2i", 0.2372, 0.8576, 0.6327], ["H", "2i", 0.2922, 0.6683, 0.8206], ["H", "2i", 0.4006, 0.5793, 0.923], ["H", "2i", 0.3801, 0.1848, 0.897], ["H", "2i", 0.3791, 0.6508, 0.3043], ["H", "2i", 0.3882, 0.0487, 0.0646], ["H", "2i", 0.4026, 0.9542, 0.5654], ["H", "2i", 0.43, 0.073, 0.7122], ["H", "2i", 0.5113, 0.6142, 0.4293], ["H", "2i", 0.453, 0.7523, 0.668], ["O", "2i", 0.0892, 0.0977, 0.7071], ["O", "2i", 0.2355, 0.3534, 0.147], ["O", "2i", 0.38, 0.5956, 0.1065], ["O", "2i", 0.4906, 0.1226, 0.2859], ["N", "2i", 0.0718, 0.532, 0.3302], ["N", "2i", 0.0705, 0.5878, 0.231], ["N", "2i", 0.3957, 0.6312, 0.387], ["S", "2i", 0.2423, 0.4754, 0.5303]], "relaxed_in": "r²SCAN+rVV10", "starting_structure": "a measured one from the Crystallography Open Database"}, "values": {"sites": {"C1": {"Vzz_1e21_V_per_m2": -3.88, "asymmetry": 0.27}, "C2": {"Vzz_1e21_V_per_m2": 4.68, "asymmetry": 0.06}, "C3": {"Vzz_1e21_V_per_m2": 1.31, "asymmetry": 0.29}, "C4": {"Vzz_1e21_V_per_m2": -1.12, "asymmetry": 0.58}, "C5": {"Vzz_1e21_V_per_m2": 4.34, "asymmetry": 0.1}, "C6": {"Vzz_1e21_V_per_m2": 2.62, "asymmetry": 0.31}, "C7": {"Vzz_1e21_V_per_m2": -3.65, "asymmetry": 0.09}, "C8": {"Vzz_1e21_V_per_m2": 1.7, "asymmetry": 0.27}, "C9": {"Vzz_1e21_V_per_m2": -3.65, "asymmetry": 0.32}, "C10": {"Vzz_1e21_V_per_m2": 2.67, "asymmetry": 0.51}, "C11": {"Vzz_1e21_V_per_m2": 2.3, "asymmetry": 0.47}, "C12": {"Vzz_1e21_V_per_m2": 3.33, "asymmetry": 0.26}, "C13": {"Vzz_1e21_V_per_m2": 1.04, "asymmetry": 0.89}, "C14": {"Vzz_1e21_V_per_m2": 3.65, "asymmetry": 0.09}, "H1": {"Vzz_1e21_V_per_m2": 3.17, "asymmetry": 0.21, "isotope": "2H", "quadrupole_coupling_size_MHz": 0.219, "highest_NQR_line_MHz": 0.175}, "H2": {"Vzz_1e21_V_per_m2": 2.74, "asymmetry": 0.09, "isotope": "2H", "quadrupole_coupling_size_MHz": 0.19, "highest_NQR_line_MHz": 0.147}, "H3": {"Vzz_1e21_V_per_m2": 2.65, "asymmetry": 0.08, "isotope": "2H", "quadrupole_coupling_size_MHz": 0.183, "highest_NQR_line_MHz": 0.141}, "H4": {"Vzz_1e21_V_per_m2": 2.65, "asymmetry": 0.1, "isotope": "2H", "quadrupole_coupling_size_MHz": 0.183, "highest_NQR_line_MHz": 0.142}, "H5": {"Vzz_1e21_V_per_m2": 2.92, "asymmetry": 0.11, "isotope": "2H", "quadrupole_coupling_size_MHz": 0.202, "highest_NQR_line_MHz": 0.157}, "H6": {"Vzz_1e21_V_per_m2": 2.79, "asymmetry": 0.04, "isotope": "2H", "quadrupole_coupling_size_MHz": 0.192, "highest_NQR_line_MHz": 0.146}, "H7": {"Vzz_1e21_V_per_m2": 2.77, "asymmetry": 0.02, "isotope": "2H", "quadrupole_coupling_size_MHz": 0.191, "highest_NQR_line_MHz": 0.144}, "H8": {"Vzz_1e21_V_per_m2": 2.67, "asymmetry": 0.09, "isotope": "2H", "quadrupole_coupling_size_MHz": 0.184, "highest_NQR_line_MHz": 0.142}, "H9": {"Vzz_1e21_V_per_m2": 2.72, "asymmetry": 0.03, "isotope": "2H", "quadrupole_coupling_size_MHz": 0.188, "highest_NQR_line_MHz": 0.143}, "H10": {"Vzz_1e21_V_per_m2": 2.85, "asymmetry": 0.05, "isotope": "2H", "quadrupole_coupling_size_MHz": 0.197, "highest_NQR_line_MHz": 0.15}, "H11": {"Vzz_1e21_V_per_m2": 2.76, "asymmetry": 0.07, "isotope": "2H", "quadrupole_coupling_size_MHz": 0.191, "highest_NQR_line_MHz": 0.146}, "H12": {"Vzz_1e21_V_per_m2": 3.41, "asymmetry": 0.14, "isotope": "2H", "quadrupole_coupling_size_MHz": 0.236, "highest_NQR_line_MHz": 0.185}, "H13": {"Vzz_1e21_V_per_m2": 2.77, "asymmetry": 0.06, "isotope": "2H", "quadrupole_coupling_size_MHz": 0.192, "highest_NQR_line_MHz": 0.147}, "H14": {"Vzz_1e21_V_per_m2": 2.68, "asymmetry": 0.08, "isotope": "2H", "quadrupole_coupling_size_MHz": 0.185, "highest_NQR_line_MHz": 0.143}, "H15": {"Vzz_1e21_V_per_m2": 2.75, "asymmetry": 0.07, "isotope": "2H", "quadrupole_coupling_size_MHz": 0.19, "highest_NQR_line_MHz": 0.146}, "H16": {"Vzz_1e21_V_per_m2": 3.25, "asymmetry": 0.17, "isotope": "2H", "quadrupole_coupling_size_MHz": 0.225, "highest_NQR_line_MHz": 0.178}, "H17": {"Vzz_1e21_V_per_m2": 3.71, "asymmetry": 0.15, "isotope": "2H", "quadrupole_coupling_size_MHz": 0.256, "highest_NQR_line_MHz": 0.202}, "O1": {"Vzz_1e21_V_per_m2": 16.8, "asymmetry": 0.61, "isotope": "17O", "quadrupole_coupling_size_MHz": 10.4, "highest_NQR_line_MHz": 2.94}, "O2": {"Vzz_1e21_V_per_m2": 15.1, "asymmetry": 0.25, "isotope": "17O", "quadrupole_coupling_size_MHz": 9.36, "highest_NQR_line_MHz": 2.77}, "O3": {"Vzz_1e21_V_per_m2": -13.8, "asymmetry": 0.24, "isotope": "17O", "quadrupole_coupling_size_MHz": 8.57, "highest_NQR_line_MHz": 2.54}, "O4": {"Vzz_1e21_V_per_m2": -17.1, "asymmetry": 0.9, "isotope": "17O", "quadrupole_coupling_size_MHz": 10.6, "highest_NQR_line_MHz": 2.85}, "N1": {"Vzz_1e21_V_per_m2": -8.63, "asymmetry": 0.55, "Vzz_axis": "at 87° to the line to its nearest atom, an H", "isotope": "14N", "quadrupole_coupling_size_MHz": 4.27, "highest_NQR_line_MHz": 3.79}, "N2": {"Vzz_1e21_V_per_m2": -9.84, "asymmetry": 0.68, "Vzz_axis": "at 42° to its shortest bond (to C)", "isotope": "14N", "quadrupole_coupling_size_MHz": 4.86, "highest_NQR_line_MHz": 4.48}, "N3": {"Vzz_1e21_V_per_m2": -6.62, "asymmetry": 0.41, "Vzz_axis": "at 80° to the line to its nearest atom, an H", "isotope": "14N", "quadrupole_coupling_size_MHz": 3.27, "highest_NQR_line_MHz": 2.79}, "S": {"Vzz_1e21_V_per_m2": 21.7, "asymmetry": 0.46, "isotope": "33S", "quadrupole_coupling_size_MHz": 36.4, "highest_NQR_line_MHz": 18.8}}}, "ground_state": {"method": "r²SCAN+rVV10", "program": "dft", "energy_above_hull_meV_per_atom": 229, "magnetic_order": "none"}, "notes_on_the_results": {"notes": ["By Löwdin's projections, N1's p orbital along the axis of Vzz holds 1.57 electrons, and the two across it 1.18 each on average; N2's p orbital along the axis of Vzz holds 1.57 electrons, and the two across it 1.12 each on average; N3's p orbital along the axis of Vzz holds 1.62 electrons, and the two across it 1.29 each on average. These counts move charge from anions to cations, so they compare only between sites with like neighbours, and to about 0.03 electron. In our tests such counts followed large changes of a gradient, but not always those of about 10%.", "Where the asymmetry is near 1, Vzz's sign and axis say little.", "The remaining notes are on the crystal's structure and ground state.", "Its volume ends 9% smaller than in the measured structure from which it began. The calculation leaves out thermal and zero-point expansion."]}, "run_times": {"this_property": ["r²SCAN+rVV10 single point with electric field gradients (78 atoms, 60 k-points): 21 s on 16 vCPUs (AMD EPYC).", "r²SCAN+rVV10 single point (78 atoms, 60 k-points): 76 s on 16 vCPUs (Intel Xeon).", "Together these used 26 vCPU-minutes."]}}